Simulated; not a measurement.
{"material": "amorphous SiO₂/largely crystalline HfO₂ with an oxide layer of 50% Eu and 50% La", "family": "dipole layers between amorphous silica and largely crystalline hafnia", "design": {"dopant": "La", "codopant": "Eu", "share": 50}, "added_cations_1e14_per_cm2": {"Eu": 3.63, "La": 3.63}, "method": "Learned potentials made this structure. NEP89 quenched the two films, and PET-MAD relaxed them, and then, with every mass set to 25 u, melted the middle of the stack at 5000 K, held it at 3200 K for 4.5 ps, cooled it to 1400 K in 9 ps and then to 100 K, and relaxed it. r²SCAN in VASP at 420 eV (PAW, Γ point, dipole correction) then relaxed it for up to 12 steps, towards 0.12 eV/Å. Atoms tagged 0 stayed where the potentials put them, and those tagged 2 moved as one body. A threshold shift is the vacuum step of a blank, which is the same stack with a layer of HfO₂, less this stack's. The learned potential is poor for open 4f shells, so it melted Y in place of Eu, and only the DFT relaxation tells the two apart. There Eu is trivalent, with its 4f electrons held in the core, so their levels are left out of the gap. Our DFT code has no PAW file of Eu, Gd or Yb with 4f in the core, so VASP calculated these cells. The undoped ones are our DFT code's.", "check_against_measurements": "This method missed its check: for six elements, differences between mean shifts were 0.32 V off, where 0.25 was allowed and predicting no change gives 0.44. That supports a large change's direction, and not its size. The other quantities are unchecked. No measured shift was compared for Eu.", "limits": "There is no silicon channel, gate metal or fixed charge, and the layer was put at the interface by hand. The potentials have no explicit long-range electrostatics. PET-MAD's energies favour large dipoles more than r²SCAN's do, so it probably exaggerates differences between layers. The slab's free faces can set its gap. The melt's height is fixed by an assumed volume for each oxide, which the added thickness mostly repeats.", "note": "This is one small glass. Its step scatters from glass to glass by 0.6 to 1.2 V, depending on the layer, so only the mean of many is a prediction. A state's shares are of its weight inside VASP's PAW spheres, and another division would give other shares.", "zero_of_the_shifts": "The blank only adds HfO₂ to HfO₂, which should shift nothing, yet its vacuum step lies 0.26 ± 0.05 V from that of the stack with no layer, for an unknown cause. So the zero of these shifts is unsure by about that much, and those from the blank were mostly more negative than the measured ones.", "threshold_shift_of_all_cells_V": {"mean": -0.536, "standard_error": 0.068, "cells": 127, "mean_from_the_stack_with_no_layer": -0.275}, "r2SCAN": {"vacuum_step_hafnia_less_silica_eV": -0.788, "slab_gap_eV": 4.169, "highest_filled_state_shares": {"O": 0.93, "Si": 0.0, "Hf": 0.07, "La": 0.01, "Eu": 0.0}, "lowest_empty_state_shares": {"O": 0.19, "Si": 0.0, "Hf": 0.59, "La": 0.12, "Eu": 0.09}, "threshold_shift_V": -0.239, "largest_force_left_eV_per_angstrom": 0.113, "dopants": {"Eu": {"effective_coordination_number": 5.56, "oxygen_bond_angstrom": 2.332, "share_of_its_oxygens_on_Si": 0.52, "share_of_its_oxygens_on_Hf": 0.62}, "La": {"effective_coordination_number": 5.73, "oxygen_bond_angstrom": 2.463, "share_of_its_oxygens_on_Si": 0.45, "share_of_its_oxygens_on_Hf": 0.64}}, "Si_O_Si_bridges": 41, "oxygens_on_one_Si": 14, "O_O_bonds": 0}, "structure_from_the_learned_potentials": {"cell_angstrom": [10.5, 10.5, 29.0], "elements": "O Si O Si O O O O O O Si O Si O O O O Si O Si O O O Si O O Si O O O O Si Si Si O O Si O Si O O O O O O O Si Si Si O Si O Si Si O Si O O O O Si O Si Si O O O O O O Si O O Hf O O O O O O O Hf O O Hf O O Hf Hf Hf Hf O O O O O Hf O O O O O Hf O Hf Hf Hf O Hf O Hf Hf O O O Hf O Hf Hf O O O O Hf O O O O O O Hf O O Hf O O Hf O O Hf Hf O O O La O Eu Eu Eu La La O O O O O O O O O Eu O La O", "tags": "10001100010110110101101110011001111100011100111000100111100001000000010011211212221112221112221121211221212112211211211221221222211222112112221111111111111111111111", "positions_angstrom": [[1.34, 2.591, 10.91], [8.499, 0.38, 6.653], [6.005, 5.307, 8.245], [9.253, 5.872, 7.188], [6.871, 0.912, 10.07], [7.087, 3.74, 9.966], [2.183, 1.842, 8.433], [8.112, 10.235, 8.096], [0.698, 2.908, 6.513], [6.162, 9.023, 9.617], [9.8, 2.844, 7.36], [10.216, 6.569, 10.771], [1.0, 1.71, 9.562], [5.594, 0.103, 7.626], [3.173, 3.02, 12.814], [6.873, 0.004, 12.632], [1.512, 9.627, 8.102], [6.153, 7.811, 10.684], [10.091, 1.973, 8.696], [9.099, 7.453, 9.933], [4.459, 4.117, 10.088], [7.318, 10.379, 5.641], [9.173, 0.574, 11.555], [4.673, 5.329, 11.17], [5.163, 6.605, 10.298], [7.854, 5.862, 6.355], [1.434, 7.113, 6.338], [2.449, 0.629, 12.654], [2.666, 8.267, 10.067], [1.994, 0.681, 6.073], [9.397, 4.352, 7.726], [10.31, 9.98, 11.117], [10.425, 1.885, 14.902], [1.868, 2.136, 12.419], [0.468, 9.174, 12.365], [4.906, 6.412, 14.223], [5.011, 2.874, 6.438], [5.503, 6.865, 6.137], [4.252, 7.87, 6.145], [7.676, 7.229, 10.661], [0.647, 2.329, 13.506], [0.898, 0.26, 10.249], [9.069, 6.907, 8.451], [4.816, 9.271, 5.429], [9.576, 8.963, 10.084], [3.341, 5.726, 11.946], [7.272, 3.956, 11.556], [2.5, 8.381, 8.494], [2.096, 2.129, 6.829], [8.59, 2.023, 6.63], [4.85, 7.909, 13.61], [5.71, 4.23, 5.856], [5.738, 3.947, 9.121], [9.644, 5.869, 12.155], [7.269, 2.445, 12.167], [7.596, 0.941, 11.555], [0.49, 5.58, 13.0], [1.685, 7.072, 7.958], [0.053, 6.23, 6.22], [9.991, 10.393, 6.347], [1.025, 9.971, 6.572], [5.953, 4.775, 12.093], [6.66, 10.376, 8.808], [6.28, 5.552, 6.644], [3.852, 8.416, 7.612], [5.303, 1.534, 5.556], [3.381, 3.003, 6.404], [5.571, 2.79, 7.982], [1.128, 8.597, 5.743], [10.17, 3.136, 15.918], [5.718, 0.02, 6.003], [2.946, 6.941, 5.653], [10.015, 5.864, 17.111], [9.598, 6.061, 14.888], [6.264, 9.806, 21.751], [5.324, 6.827, 17.606], [2.405, 3.712, 18.522], [6.262, 4.559, 21.752], [1.232, 5.694, 15.486], [8.015, 4.233, 23.563], [8.014, 9.484, 23.564], [4.512, 5.674, 22.046], [4.583, 4.443, 16.479], [8.037, 0.495, 19.809], [9.586, 1.95, 19.433], [9.763, 9.807, 21.747], [1.021, 1.791, 23.511], [8.013, 0.422, 22.037], [1.065, 4.27, 17.04], [3.977, 5.159, 18.282], [6.224, 1.897, 19.36], [9.766, 1.833, 21.556], [4.515, 1.791, 23.51], [2.76, 4.56, 21.753], [2.982, 1.046, 17.714], [8.168, 4.657, 14.698], [4.515, 0.421, 22.038], [7.533, 9.78, 16.54], [1.011, 4.231, 23.571], [0.21, 8.095, 15.1], [9.673, 0.781, 17.814], [6.264, 7.083, 21.561], [2.763, 8.337, 23.142], [7.68, 5.681, 20.015], [2.763, 3.084, 23.138], [8.352, 9.406, 18.249], [9.764, 3.087, 23.139], [5.593, 2.614, 14.831], [1.105, 0.074, 17.592], [1.009, 9.484, 23.565], [1.013, 5.672, 22.045], [8.648, 5.038, 18.454], [2.388, 3.207, 15.855], [2.766, 1.837, 21.55], [6.348, 9.125, 18.9], [1.016, 7.467, 16.856], [4.509, 4.231, 23.566], [6.342, 7.172, 19.396], [4.188, 2.326, 16.323], [9.766, 4.556, 21.752], [8.006, 1.794, 23.508], [0.034, 8.85, 18.018], [1.02, 7.044, 23.514], [1.012, 0.423, 22.037], [0.835, 0.709, 15.637], [2.768, 7.087, 21.558], [2.762, 9.812, 21.756], [9.763, 7.083, 21.561], [8.015, 7.043, 23.516], [10.266, 3.732, 18.646], [3.022, 2.029, 19.482], [6.262, 1.834, 21.552], [4.515, 9.481, 23.564], [6.264, 8.335, 23.143], [5.687, 8.14, 12.211], [7.904, 3.059, 19.311], [9.764, 8.339, 23.14], [4.556, 0.741, 19.927], [8.145, 7.387, 18.387], [6.261, 3.086, 23.136], [8.015, 5.673, 22.043], [4.514, 7.04, 23.52], [3.879, 0.612, 15.207], [4.709, 5.939, 19.939], [8.192, 9.179, 14.353], [3.249, 8.259, 13.376], [7.668, 2.774, 15.66], [6.385, 5.891, 15.8], [1.847, 7.364, 11.734], [5.082, 9.576, 16.929], [4.813, 1.176, 13.201], [8.082, 7.218, 15.528], [8.892, 6.938, 13.102], [8.714, 4.614, 11.765], [1.102, 0.996, 19.607], [5.868, 1.477, 17.383], [2.261, 6.128, 17.79], [4.74, 3.253, 19.143], [2.3, 9.059, 16.643], [5.59, 8.889, 14.677], [1.849, 9.716, 14.319], [7.352, 4.437, 17.172], [3.006, 4.87, 14.222], [8.96, 1.238, 14.645]]}, "structure_after_r2SCAN": {"cell_angstrom": [10.5, 10.5, 29.0], "elements": "O Si O Si O O O O O O Si O Si O O O O Si O Si O O O Si O O Si O O O O Si Si Si O O Si O Si O O O O O O O Si Si Si O Si O Si Si O Si O O O O Si O Si Si O O O O O O Si O O Hf O O O O O O O Hf O O Hf O O Hf Hf Hf Hf O O O O O Hf O O O O O Hf O Hf Hf Hf O Hf O Hf Hf O O O Hf O Hf Hf O O O O Hf O O O O O O Hf O O Hf O O Hf O O Hf Hf O O O La O Eu Eu Eu La La O O O O O O O O O Eu O La O", "tags": "10001100010110110101101110011001111100011100111000100111100001000000010011211212221112221112221121211221212112211211211221221222211222112112221111111111111111111111", "positions_angstrom": [[1.304, 2.634, 10.906], [8.499, 0.38, 6.653], [6.005, 5.307, 8.245], [9.253, 5.872, 7.188], [6.824, 0.934, 10.059], [7.081, 3.79, 9.99], [2.183, 1.842, 8.433], [8.112, 10.235, 8.096], [0.698, 2.908, 6.513], [6.152, 9.038, 9.623], [9.8, 2.844, 7.36], [10.128, 6.559, 10.827], [0.992, 1.725, 9.569], [5.594, 0.103, 7.626], [3.072, 3.196, 12.86], [6.733, 0.091, 12.672], [1.512, 9.627, 8.102], [6.093, 7.828, 10.695], [10.091, 1.973, 8.696], [9.043, 7.441, 9.949], [4.435, 4.129, 10.062], [7.318, 10.379, 5.641], [9.054, 0.595, 11.574], [4.586, 5.356, 11.15], [5.093, 6.636, 10.288], [7.854, 5.862, 6.355], [1.434, 7.113, 6.338], [2.454, 0.777, 12.668], [2.685, 8.324, 10.061], [1.994, 0.681, 6.073], [9.397, 4.352, 7.726], [10.217, 10.034, 11.141], [10.349, 2.123, 14.965], [1.813, 2.259, 12.442], [0.387, 9.307, 12.425], [4.779, 6.467, 14.168], [5.011, 2.874, 6.438], [5.503, 6.865, 6.137], [4.252, 7.87, 6.145], [7.605, 7.21, 10.641], [0.586, 2.43, 13.528], [0.818, 0.286, 10.26], [9.069, 6.907, 8.451], [4.816, 9.271, 5.429], [9.528, 8.952, 10.136], [3.241, 5.773, 11.896], [7.197, 4.014, 11.59], [2.5, 8.381, 8.494], [2.096, 2.129, 6.829], [8.59, 2.023, 6.63], [4.777, 7.992, 13.615], [5.71, 4.23, 5.856], [5.738, 3.947, 9.121], [9.552, 5.943, 12.257], [7.163, 2.492, 12.172], [7.481, 0.983, 11.569], [0.399, 5.659, 13.107], [1.685, 7.072, 7.958], [0.053, 6.23, 6.22], [9.991, 10.393, 6.347], [1.025, 9.971, 6.572], [5.86, 4.817, 12.086], [6.66, 10.376, 8.808], [6.28, 5.552, 6.644], [3.852, 8.416, 7.612], [5.303, 1.534, 5.556], [3.381, 3.003, 6.404], [5.571, 2.79, 7.982], [1.128, 8.597, 5.743], [10.134, 3.42, 15.934], [5.718, 0.02, 6.003], [2.946, 6.941, 5.653], [9.912, 6.161, 17.221], [9.516, 6.296, 14.984], [6.134, 10.226, 21.841], [5.186, 7.181, 17.712], [2.288, 4.042, 18.628], [6.132, 4.979, 21.842], [1.126, 5.982, 15.588], [7.885, 4.653, 23.653], [7.884, 9.904, 23.654], [4.382, 6.093, 22.136], [4.485, 4.711, 16.641], [7.906, 0.87, 19.902], [9.462, 2.278, 19.524], [9.633, 10.227, 21.838], [0.891, 2.21, 23.601], [7.883, 0.842, 22.128], [0.978, 4.569, 17.135], [3.867, 5.479, 18.397], [6.093, 2.297, 19.484], [9.636, 2.252, 21.647], [4.385, 2.21, 23.6], [2.63, 4.98, 21.843], [2.854, 1.386, 17.809], [8.072, 4.926, 14.856], [4.384, 0.841, 22.129], [7.39, 10.113, 16.603], [0.881, 4.651, 23.661], [0.134, 8.356, 15.191], [9.552, 1.117, 17.9], [6.133, 7.503, 21.651], [2.633, 8.757, 23.232], [7.566, 6.073, 20.112], [2.633, 3.504, 23.228], [8.211, 9.752, 18.318], [9.634, 3.506, 23.229], [5.485, 2.891, 14.918], [0.989, 0.383, 17.691], [0.879, 9.904, 23.655], [0.883, 6.091, 22.135], [8.546, 5.375, 18.578], [2.306, 3.496, 15.953], [2.636, 2.257, 21.64], [6.227, 9.474, 18.98], [0.887, 7.764, 16.979], [4.379, 4.651, 23.656], [6.217, 7.529, 19.492], [4.104, 2.618, 16.412], [9.636, 4.976, 21.842], [7.876, 2.214, 23.598], [-0.116, 9.181, 18.079], [0.889, 7.463, 23.604], [0.882, 0.843, 22.127], [0.746, 0.964, 15.744], [2.638, 7.507, 21.648], [2.632, 10.231, 21.846], [9.633, 7.502, 21.651], [7.885, 7.462, 23.606], [10.143, 4.024, 18.694], [2.89, 2.372, 19.578], [6.132, 2.253, 21.642], [4.384, 9.9, 23.654], [6.134, 8.754, 23.233], [5.63, 8.182, 12.22], [7.799, 3.414, 19.427], [9.634, 8.759, 23.23], [4.44, 1.136, 20.034], [8.016, 7.753, 18.458], [6.131, 3.505, 23.226], [7.885, 6.092, 22.133], [4.384, 7.46, 23.61], [3.853, 0.838, 15.318], [4.569, 6.331, 20.038], [8.143, 9.436, 14.441], [3.185, 8.377, 13.4], [7.564, 3.0, 15.882], [6.265, 6.228, 15.866], [1.77, 7.472, 11.749], [4.946, 9.823, 17.004], [4.76, 1.43, 13.288], [8.06, 7.516, 15.592], [8.838, 7.084, 13.15], [8.61, 4.681, 11.914], [0.971, 1.347, 19.707], [5.764, 1.873, 17.503], [2.137, 6.418, 17.875], [4.606, 3.625, 19.298], [2.189, 9.34, 16.789], [5.509, 8.881, 14.773], [1.784, 9.905, 14.402], [7.245, 4.803, 17.32], [2.816, 5.071, 14.243], [8.874, 1.484, 14.728]]}, "run_times": ["melt and quench of 2 cells with the learned potential PET-MAD, 64 runs (164 atoms): 2,066 to 4,894 s each on 4 vCPUs (AMD EPYC, Intel Xeon).", "r²SCAN relaxation in VASP, 127 runs (164 atoms): 2,316 to 6,812 s each on 16 vCPUs (AMD EPYC, Intel Xeon).", "HSE06 single point in VASP, 4 runs (164 atoms): 1,960 to 2,099 s each on 16 vCPUs (AMD EPYC)."]}